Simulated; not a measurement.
{"formula": "VCo2Al3", "space_group": "P4/mmm", "property": "altermagnetism and spin splitting", "method": {"name": "r²SCAN", "program": "dft", "known_error": "Its classing of a given order agreed with a second analysis for all 137 antiferromagnets in our tests, so it is as sure as the calculated order and structure."}, "notes": ["In the calculated order, spins are opposed in all of the Co–Co pairs at 2.76 Å and in all of the V–V pairs at 2.76 Å. The real crystal's pattern can be another.", "The remaining notes are on the crystal's structure and ground state.", "r²SCAN puts the magnetic metals Cr, Fe and Co too low in energy beside many of their compounds, so one that has been made can seem unstable, most of all where that element is among its competing phases.", "r²SCAN can give a metal moments that are too large, or that the real one lacks, and can choose the wrong order."], "values": {"is_altermagnet": false, "largest_spin_moment_within_a_sphere_μB": 1.69}, "structure": {"cell": {"a": 2.759, "c": 9.885}, "sites": [["V", "1a", 0, 0, 0], ["Co", "2g", 0, 0, 0.3495], ["Al", "1d", 0.5, 0.5, 0.5], ["Al", "2h", 0.5, 0.5, 0.2009]], "relaxed_in": "r²SCAN", "starting_structure": "a calculated one from the Alexandria database"}, "ground_state": {"method": "r²SCAN", "program": "dft", "energy_above_hull_meV_per_atom": 19, "magnetic_order": "antiferromagnetic"}, "notes_on_the_results": {"notes": ["It isn't an altermagnet, since a translation takes one spin's atoms to the other's, which makes the two spins' bands the same at every k-point. None of the orders that were searched is one."]}}